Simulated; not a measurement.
{"formula": "Fe4O5F3", "space_group": "P1", "property": "electric field gradients and quadrupole couplings", "method": {"name": "r²SCAN+U (U = 2.5 eV on Fe)", "program": "dft", "known_error": "In our tests on 74 crystals, none a known magnet or with a U, 83 quadrupole couplings lay typically 10% from the measured ones, but small ones can be far off, and in four salts with nearly degenerate d orbitals Fe's Mössbauer splittings were mostly 1.6 to 3 times too large."}, "notes": ["The gradients are for atoms at rest. Vzz is the tensor's principal value of largest size. A coupling is the size of eQVzz/h, for the isotope's tabulated quadrupole moment Q (Stone, IAEA, INDC(NDS)-0833, 2021). A site's number counts its element's sites in the structure's order.", "The gradients are those of the magnetic state, whose order, uneven filling of the orbitals or slight distortion can give a site a gradient or an asymmetry that the structure's symmetry forbids. Where it makes a site's atoms differ, the largest is given. An NQR line leaves out the hyperfine field of that order, which would split it.", "The remaining notes are on the crystal's structure and ground state.", "In our tests on oxides, the gap in r²SCAN with a U missed measured ones by 0.5 eV on average, and was about as often too wide as too narrow.", "r²SCAN+U can choose the wrong magnetic order, or give one to a crystal that really has none."], "caution": "Some of these results are doubtful; see the notes after them.", "structure": {"cell": {"a": 4.654, "b": 5.968, "c": 9.317, "alpha": 89.34, "beta": 85.74, "gamma": 89.21}, "sites": [["Fe", "1a", 0, 0, 0], ["Fe", "1a", 0.0025, 0.5045, 0.5139], ["Fe", "1a", 0.0125, 0.9912, 0.5096], ["Fe", "1a", 0.4546, 0.7538, 0.2364], ["Fe", "1a", 0.4787, 0.7526, 0.7307], ["Fe", "1a", 0.4996, 0.2524, 0.2576], ["Fe", "1a", 0.5494, 0.2353, 0.7687], ["Fe", "1a", 0.9715, 0.5, 0.0129], ["O", "1a", 0.1655, 0.758, 0.0942], ["O", "1a", 0.2015, 0.7446, 0.595], ["O", "1a", 0.2958, 0.4868, 0.3488], ["O", "1a", 0.2886, -0.004, 0.8572], ["O", "1a", 0.3074, 0.0142, 0.3475], ["O", "1a", 0.6809, 0.4939, 0.1625], ["O", "1a", 0.7016, 0.0117, 0.1543], ["O", "1a", 0.6978, 0.4916, 0.6597], ["O", "1a", 0.7044, -0.0027, 0.6533], ["O", "1a", 0.8197, 0.2419, 0.9152], ["F", "1a", 0.204, 0.2569, 0.1007], ["F", "1a", 0.2018, 0.2458, 0.6059], ["F", "1a", 0.2953, 0.4962, 0.8568], ["F", "1a", 0.7804, 0.7415, 0.9044], ["F", "1a", 0.8069, 0.751, 0.4033], ["F", "1a", 0.8066, 0.2497, 0.4094]], "relaxed_in": "r²SCAN+U (U = 2.5 eV on Fe)", "starting_structure": "a calculated one from the Materials Project"}, "values": {"sites": {"Fe1": {"Vzz_1e21_V_per_m2": 8.23, "asymmetry": 0.24}, "Fe2": {"Vzz_1e21_V_per_m2": -8.9, "asymmetry": 0.88}, "Fe3": {"Vzz_1e21_V_per_m2": 8.98, "asymmetry": 0.88}, "Fe4": {"Vzz_1e21_V_per_m2": -6.22, "asymmetry": 0.39}, "Fe5": {"Vzz_1e21_V_per_m2": 3.87, "asymmetry": 0.89}, "Fe6": {"Vzz_1e21_V_per_m2": 6.32, "asymmetry": 0.91}, "Fe7": {"Vzz_1e21_V_per_m2": -4.91, "asymmetry": 0.92}, "Fe8": {"Vzz_1e21_V_per_m2": 7.88, "asymmetry": 0.06}, "O1": {"Vzz_1e21_V_per_m2": -8.32, "asymmetry": 0.62, "Vzz_axis": "at 89° to its shortest bond (to Fe)", "isotope": "17O", "quadrupole_coupling_size_MHz": 5.15, "highest_NQR_line_MHz": 1.45}, "O2": {"Vzz_1e21_V_per_m2": -5.47, "asymmetry": 0.71, "Vzz_axis": "at 90° to its shortest bond (to Fe)", "isotope": "17O", "quadrupole_coupling_size_MHz": 3.39, "highest_NQR_line_MHz": 0.941}, "O3": {"Vzz_1e21_V_per_m2": 8.02, "asymmetry": 0.9, "Vzz_axis": "towards a neighbouring Fe", "isotope": "17O", "quadrupole_coupling_size_MHz": 4.96, "highest_NQR_line_MHz": 1.33}, "O4": {"Vzz_1e21_V_per_m2": 8.62, "asymmetry": 0.93, "Vzz_axis": "towards a neighbouring Fe", "isotope": "17O", "quadrupole_coupling_size_MHz": 5.33, "highest_NQR_line_MHz": 1.43}, "O5": {"Vzz_1e21_V_per_m2": -7.48, "asymmetry": 0.87, "Vzz_axis": "at 89° to its shortest bond (to Fe)", "isotope": "17O", "quadrupole_coupling_size_MHz": 4.63, "highest_NQR_line_MHz": 1.25}, "O6": {"Vzz_1e21_V_per_m2": -6.63, "asymmetry": 0.82, "Vzz_axis": "at 89° to its shortest bond (to Fe)", "isotope": "17O", "quadrupole_coupling_size_MHz": 4.11, "highest_NQR_line_MHz": 1.12}, "O7": {"Vzz_1e21_V_per_m2": -9.22, "asymmetry": 0.7, "Vzz_axis": "at 87° to its shortest bond (to Fe)", "isotope": "17O", "quadrupole_coupling_size_MHz": 5.71, "highest_NQR_line_MHz": 1.59}, "O8": {"Vzz_1e21_V_per_m2": -5.19, "asymmetry": 0.25, "Vzz_axis": "at 89° to its shortest bond (to Fe)", "isotope": "17O", "quadrupole_coupling_size_MHz": 3.21, "highest_NQR_line_MHz": 0.952}, "O9": {"Vzz_1e21_V_per_m2": -5.58, "asymmetry": 0.53, "Vzz_axis": "at 89° to its shortest bond (to Fe)", "isotope": "17O", "quadrupole_coupling_size_MHz": 3.46, "highest_NQR_line_MHz": 0.987}, "O10": {"Vzz_1e21_V_per_m2": -9.53, "asymmetry": 0.57, "Vzz_axis": "at 90° to its shortest bond (to Fe)", "isotope": "17O", "quadrupole_coupling_size_MHz": 5.9, "highest_NQR_line_MHz": 1.68}, "F1": {"Vzz_1e21_V_per_m2": -8.95, "asymmetry": 0.55}, "F2": {"Vzz_1e21_V_per_m2": -8.83, "asymmetry": 0.3}, "F3": {"Vzz_1e21_V_per_m2": -7.61, "asymmetry": 0.44}, "F4": {"Vzz_1e21_V_per_m2": -8.15, "asymmetry": 0.4}, "F5": {"Vzz_1e21_V_per_m2": -8.19, "asymmetry": 0.41}, "F6": {"Vzz_1e21_V_per_m2": -9.48, "asymmetry": 0.68}}}, "ground_state": {"method": "r²SCAN+U", "program": "dft", "energy_above_hull_meV_per_atom": 74, "magnetic_order": "ferrimagnetic"}, "notes_on_the_results": {"notes": ["By Löwdin's projections, O10's p orbital along the axis of Vzz holds 1.83 electrons, and the two across it 1.64 each on average; O4's p orbital along the axis of Vzz holds 1.55 electrons, and the two across it 1.77 each on average; O7's p orbital along the axis of Vzz holds 1.82 electrons, and the two across it 1.61 each on average. These counts move charge from anions to cations, so they compare only between sites with like neighbours, and to about 0.03 electron. In our tests such counts followed large changes of a gradient, but not always those of about 10%.", "Where the asymmetry is near 1, Vzz's sign and axis say little.", "The remaining notes are on the crystal's structure and ground state.", "Another structure of this formula, one from the Materials Project in space group Amm2, lies 8 meV per atom below the crystal.", "The electrons with a U may settle in several states, and this is the lowest that a search found in this cell."]}, "run_times": {"this_property": ["r²SCAN+U single point with electric field gradients (24 atoms, 144 k-points, spin-polarised): 1.9 min on 16 vCPUs (AMD EPYC).", "r²SCAN+U single point (24 atoms, 144 k-points, spin-polarised): 2.4 min on 16 vCPUs (Intel Xeon).", "Together these used 69 vCPU-minutes."]}}